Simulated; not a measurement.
{"formula": "Zr4C2AsS", "space_group": "P-6m2", "property": "relaxed structure and formation energy", "method": {"name": "r²SCAN", "program": "dft", "known_error": "On compounds other than oxides and halides in our tests, it missed measured formation enthalpies by 0.06 eV per atom and volumes by 1.6% on average. Its competing phases and elements may have used any of our builds. Put on one zero, their energies agreed within 0.13 meV per atom in nine of ten, but about one magnetic run in fifty ended in another state."}, "notes": ["A learned potential took the relaxation's first steps, and DFT finished it. No distortion of lower symmetry was looked for, except any that an order of spins or orbitals brings, so the crystal may be unstable against one.", "The hull is built from a list of measured and predicted phases of these elements, in the same method. Most of those were relaxed by a learned potential and then loosely by DFT, which in a few left the potential's cell as it was.", "In our tests the cohesive energies of 22 transition metals missed by 0.4 eV per atom on average, and a compound carries its elements' errors in proportion.", "The states at the Fermi level are averaged over about 0.1 eV.", "A label such as Zr1 counts that element's sites, in the structure's order.", "Our list of phases has no other structure of this formula, so none was compared."], "structure": {"cell": {"a": 3.455, "c": 12.382}, "sites": [["Zr", "2g", 0, 0, 0.3533], ["Zr", "2h", "1/3", "2/3", 0.1531], ["C", "2i", "2/3", "1/3", 0.2549], ["As", "1a", 0, 0, 0], ["S", "1d", "1/3", "2/3", 0.5]], "relaxed_in": "r²SCAN", "before_relaxation": {"source": "a calculated one from the Open Quantum Materials Database", "space_group": "P-6m2", "cell": {"a": 3.448, "c": 12.516}, "sites": [["Zr", "2g", 0, 0, 0.3541], ["Zr", "2h", "1/3", "2/3", 0.155], ["C", "2i", "2/3", "1/3", 0.2554], ["As", "1a", 0, 0, 0], ["S", "1d", "1/3", "2/3", 0.5]]}}, "values": {"formation_energy_eV_per_atom": -1.341, "energy_above_hull_meV_per_atom": 24, "cohesive_energy_eV_per_atom": 6.82, "band_gap_eV": 0.0, "states_at_fermi_level_per_eV_per_atom": 0.37, "unenhanced_sommerfeld_coefficient_mJ_per_K2_per_mol_of_atoms": 0.87, "density_g_per_cm3": 6.44, "volume_Å3_per_atom": 16.0, "magnetic_order": "none", "dimensions_of_bonding": 3, "is_polar": false, "nearest_neighbours_Å": {"Zr–C": 2.34, "Zr–S": 2.7, "Zr–As": 2.75}, "neighbours": {"Zr1": "3 C at 2.34 Å, 3 S at 2.70 Å and 10 Zr (3 at 3.18, 6 at 3.45 and 1 at 3.63 Å) [ZrC₃S₃ octahedron, angles 80 to 95°]", "Zr2": "3 C at 2.36 Å, 3 As at 2.75 Å and 10 Zr (3 at 3.18, 6 at 3.45 and 1 at 3.79 Å) [ZrC₃As₃ octahedron, angles 78 to 94°]", "C": "6 Zr (3 at 2.34 and 3 at 2.36 Å)", "As": "6 Zr at 2.75 Å", "S": "6 Zr at 2.70 Å"}, "lowest_mixture_of_other_formulas": [{"formula": "Zr3C2S", "space_group": "P6_3/mmc", "share_of_atoms": 0.75, "formation_energy_eV_per_atom": -1.376, "structure_is_from": "OQMD"}, {"formula": "ZrAs", "space_group": "P6_3/mmc", "share_of_atoms": 0.25, "formation_energy_eV_per_atom": -1.332, "structure_is_from": "the Materials Project"}], "energy_above_that_mixture_meV_per_atom": 24}, "notes_on_the_results": {"notes": ["Through its 3 C and 3 S, Zr1 shares a face with 1 Zr, edges with 9 Zr, and corners with 9 Zr (Zr–C/S–Zr 137 to 179°). Through its 3 C and 3 As, Zr2 shares a face with 1 Zr, edges with 9 Zr, and corners with 9 Zr (Zr–C/As–Zr 137 to 179°).", "The formation energy is relative to ω-Zr (lower in r²SCAN than its usual form), graphite, black As (not its usual form) and orthorhombic S₈.", "No lower state came from starting with parallel spins."]}, "run_times": {"relaxation_and_ground_state": ["The learned potential PET-MAD, first guess at the structure, which DFT may not use (8 atoms): 13 s on 4 vCPUs (AMD EPYC).", "r²SCAN single point, 5 runs (8 atoms): from 7 s (300 k-points, light settings) to 15 s (784 k-points) on 4 vCPUs (AMD EPYC), summing to 57 s.", "r²SCAN relaxation (8 atoms, 363 k-points, 5 steps): 15 s on 4 vCPUs (AMD EPYC).", "r²SCAN relaxation (8 atoms, 784 k-points, 4 steps): 10 s on 16 vCPUs (AMD EPYC).", "r²SCAN single point with band energies (8 atoms, 576 k-points, bands at 180 k-points): 22 s on 4 vCPUs (AMD EPYC).", "Together these used 9.8 vCPU-minutes."]}}